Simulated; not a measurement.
{"defect": "a vacancy of Si", "passivant": "2 N in place of 2 C beside it", "place": "3.2 Å into the 4H-SiC from interface 1, the Si face, (0001), of 4H-SiC under SiO₂", "stack": "SiO₂ on the polar faces of 4H-SiC", "series": ["N at one Si vacancy (at Si146, a vacancy of Si) in a stack of SiO₂ on the polar faces of 4H-SiC, by the number of passivating atoms"], "model": "The clean cell has 282 atoms and is 11.1 × 11.1 Å in the plane. It repeats 15 Å of 4H-SiC and 11 Å of amorphous SiO₂, with no vacuum. In the plane the 4H-SiC has r²SCAN's lattice constant (a = 3.078 Å). The film is one small, fully bonded network of about 2.2 g/cm³, which stands in for the glass. Interface 1 has 11 Si–O bonds to the film, with one C adatom on three Si. Interface 2 has eight C–Si and three C–O bonds to the film. The cell is one of 48 networks that were annealed by switching bonds under a model of springs, with eight H atoms on chosen sorts of site. The learned potential PET-MAD relaxed the lowest, and r²SCAN chose among eight for a low energy, a clean gap, a small field in the channel and a usual density. The cell was aged until 47 anneals and pushes with PET-MAD proposed nothing that r²SCAN put 0.01 eV lower. r²SCAN then relaxed its atoms and its period. A real interface has many local structures, and this is only one.", "method": "Plane-wave PAW DFT in our DFT code, with waves that fade out about a cutoff of 510 eV and end at 561, the one k-point (¼, ¼, ¼) and 0.01 eV of Gaussian smearing. The meta-GGA r²SCAN and the screened hybrid HSE06 each relaxed all the atoms, at a fixed lattice. The learned potential PET-MAD, which knows no charge, relaxed 80 starts of the bare defect and 80 with the passivant, and proposed their forms. Rough neutral single points, and then the relaxed states' orbitals, suggested which charges could be stable with the Fermi level between about -0.3 and 3.4 eV on HSE06's scale below. No charge past ±4 was tried, nor past ±2 in a cell that differs from the clean one only by an O atom or an added H. r²SCAN relaxed the likeliest forms, and any that were built by rule, with the charge +4, +2, +1, 0, −1, −2, −3 or −4 when bare and +2, +1, 0, −1, −2 or −4 with the passivant. In each charge that the bare defect or the passivated one held, it also relaxed any new form among the lowest two that another learned potential found from those forms and 32 or more distortions. For the bare and the passivated defect that search had two rounds, whose starts and forms are counted together, repeats included. The second had more and other distortions, and handed up to twice as many forms to r²SCAN. HSE06 relaxed the lowest of them, and further starts. Each charge's lowest state was then solved again with a free spin and a search for lower electronic states. A charge counts only if it stays at the defect, and its periodic images are removed by this study's own solution of Komsa and Pasquarello's model for layered dielectrics. The single points are only of the charges that HSE06 holds. So small a cell can't show a shallow level. A layer's band edges are calculated apart, in the same functional on a k-mesh, and lined up by the potential at its inner atoms. They are the bulk material's, and lack a thin layer's confinement, though a monolayer's are those of the lone sheet. A crystal's have r²SCAN's shift from spin–orbit coupling, which nothing else has, and a glass's lie in the tails of its bands. No energy has vibrations or temperature.", "known_errors": "Against 10 measured activation energies of H₂'s reaction with dangling bonds and of the H's loss, with zero-point terms, HSE06 was 0.35 eV off on average (16% of their size). That missed our marks, but beat predicting no change between like cases. The others' mean misses were: HISS 0.36 eV (17%), r²SCAN 0.39 eV (18%). At the Si and Ge of a channel, its barriers counted from H₂ in the gas were on average 0.33 eV too low (21%), and its energies to free an H atom 0.48 eV too high (18%). Some of the measured barriers count from H₂ dissolved in the oxide, which could move that first error by 0.1 eV (6%) either way. Those are all in Si, SiGe, SiC or SiO₂, and no other material's, passivant's or step's energy was checked. r²SCAN's anharmonic X–H stretches were on average 2.6% from 12 measured ones, some of them on free surfaces. That failed our check, as it did no better between like cases than predicting no change. Against 10 measured levels of dangling bonds at Si and SiC under SiO₂, HSE06 was 0.58 eV off on average (28% of the gap). That failed our check, as it did no better between like cases than predicting no change. On Si its +1/0 levels were on average 0.31 eV too low (28%), and its 0/−1 levels 0.13 eV too high (12%). On SiC those of a C adatom over a second-layer C, which may not be the measured centre, were 2.01 eV too high (62%). On the hollow site, which was tried afterwards, its +1/0 level was 0.43 eV too low (13%), and its 0/−1 level 0.92 eV too high (28%). Against 46 measured levels of main-group defects in bulk crystals, placed in the middle of such stacks' channels, HSE06 gave a value for 43, and was 0.13 eV off on average (7% of the gap). That missed our marks, but beat predicting no change between like cases. Against 24 measured levels of transition metals placed likewise, HSE06 was 0.18 eV off on average (13% of the gap). That passed our check. Against 9 measured levels in insulators, which are less surely assigned, HSE06 gave a value for 7, and was 0.54 eV off on average (8% of the insulator's calculated gap), mostly too low. That missed our marks, but beat predicting no change between like cases. Against 36 measured valence offsets at insulators, HSE06 was 0.73 eV off on average (36% of their size), mostly too low. That missed our marks, but beat predicting no change between like cases. HSE06's isotropic hyperfine couplings were a median of 22% from 9 measured ones. That missed our marks, but beat predicting no change between like cases. This stack's HSE06 barrier for holes from 4H-SiC into amorphous SiO₂, at its (0001) face, is 0.64 eV (23%) under the median of 4 laboratories' measurements, which span 1.1 eV. This stack's HSE06 barrier for electrons from the valence edge of 4H-SiC into amorphous SiO₂, at its (0001) face, is 0.72 eV (12%) under one laboratory's measurement. A 4×4 k-mesh moved r²SCAN's formation energies of seven defects by up to 0.03 eV (about 1%) in a stack on Si that is 12 Å wide, and a Si vacancy's by 0.18 eV (about 5%) in one of 11 Å. The search for forms had one round unless the method says two, and it can miss a lower one, above all in a glass. After one round, a harder search put some charge over 0.1 eV lower in r²SCAN in 18 of 70 random defects, by 0.55 eV on average (19% of those formation energies) and up to 1.3. After two, a third round did so in 8 of 50 others, by 0.47 eV on average (23% of those formation energies) and up to 1.0. A state with fewer than two unpaired electrons had our DFT code's light search for lower electronic states, and its standard one lowered none of 180 such states. In 139 defects, VASP's r²SCAN levels on the same structures differed by 0.02 eV on average (0.8% of the first layer's HSE06 gap). In 73 cases drawn at random, a wider search from another seed found a passivated form over 0.1 eV lower in r²SCAN for 21, by up to 3.44 eV (74% of its binding energy). In 69 cases, VASP's r²SCAN binding energy on the same structures differed by 0.03 eV on average (0.5%).", "notes": ["Bare: In HSE06's charge +2, +1 and 0 a neighbouring C has moved into the vacant site and left its own, which makes another defect. So a level between such a charge and another joins two different defects.", "Bare: In charge 0 the atoms ended in different forms in HSE06 and r²SCAN, so part of their difference is one of structure.", "Bare: At a level outside the gap of 4H-SiC, one of the two charges would in time give its carrier to those bands. It stays at the defect here, since this thin cell's gap is wider or its own atoms hold it.", "Bare: In r²SCAN charge 0 has another spin than in HSE06.", "With the passivant: HSE06's charge 0 has opposed spins, and is a broken-symmetry state."], "conventions": "Edges, levels and orbitals count from each functional's own valence edge of 4H-SiC, where that layer comes nearest to the bare defect. A built-in field makes that edge vary with depth, which moves any energy that changes the charge. A binding energy is what it takes to remove the passivant, and a reaction energy is negative where passivation gives energy off. A solid element has its r²SCAN structure, a dense k-mesh, and no spin unless it's Cr, Mn, Fe, Co or Ni. An energy at an edge or at mid-gap has the Fermi level there in 4H-SiC, and each defect in its lowest held charge. Atoms keep their numbers in the clean stack, added ones follow those, and z runs across the layers. Each near atom is at its periodic image nearest the defect, so a bond may cross the cell's edge. An IAO charge is an atom's charge in our DFT code's intrinsic atomic orbitals.", "band_edges_eV": {"HSE06": {"4H-SiC": {"valence": 0.0, "conduction": 3.13}, "amorphous SiO₂": {"valence": -2.13, "conduction": 5.34}}, "HISS": {"4H-SiC": {"valence": 0.0, "conduction": 3.67}, "amorphous SiO₂": {"valence": -2.51, "conduction": 6.03}}, "TASK": {"4H-SiC": {"valence": 0.0, "conduction": 2.96}, "amorphous SiO₂": {"valence": -1.97, "conduction": 6.53}}, "r²SCAN": {"4H-SiC": {"valence": 0.0, "conduction": 2.6}, "amorphous SiO₂": {"valence": -1.72, "conduction": 4.64}}, "G₀W₀ from HSE06, in the bulk crystal, on HSE06's scale, with no like correction to the defect's levels": {"known_error": "G₀W₀'s edges aren't shown to be better than the hybrids'. It has no vertex terms or vibrations, its gap of Si is 1.41 eV, or 26% over the 1.12 measured at room temperature, and a start from r²SCAN made seven crystals' gaps 6 to 15% narrower.", "4H-SiC": {"valence": -0.68, "conduction": 3.01}}}, "reaction_energy_at_mid-gap_eV": {"exchanging atoms with N₂ molecules and graphite": {"HSE06": -5.62, "HISS": -6.22, "r²SCAN": -6.18}}, "effect on the gap of 4H-SiC": {"bare, it has a deep level in the gap; with the passivant, it has a deep level in the gap": ["HSE06", "HISS", "TASK", "r²SCAN"]}, "lowest_held_charges_as_the_Fermi_level_rises_through_that_gap": {"bare": {"HSE06": ["+2", "+1", "−1", "−2", "−3"], "HISS": ["+2", "+1", "−1", "−2", "−3"], "TASK": ["+2", "+1", "−1", "−2", "−3", "−4"], "r²SCAN": ["+2", "+1", "−1", "−2", "−3"]}, "passivated": {"HSE06": ["0", "−1", "−2"], "HISS": ["0", "−1", "−2"], "TASK": ["0", "−1", "−2"], "r²SCAN": ["0", "−1", "−2"]}}, "charge_transition_levels_eV": {"bare": {"+2/+1": {"HSE06": 1.16, "HISS": 1.32, "TASK": 0.89, "r²SCAN": 0.78}, "+1/0, which are never the lowest together in HSE06": {"HSE06": 2.29, "HISS": 2.73, "TASK": 1.9, "r²SCAN": 1.6}, "+1/−1": {"HSE06": 1.87, "HISS": 2.01, "TASK": 1.16, "r²SCAN": 1.22}, "0/−1, which are never the lowest together in HSE06": {"HSE06": 1.45, "HISS": 1.29, "TASK": 0.41, "r²SCAN": 0.83}, "−1/−2": {"HSE06": 2.12, "HISS": 2.62, "TASK": 1.68, "r²SCAN": 1.72}, "−2/−3": {"HSE06": 2.75, "HISS": 3.11, "TASK": 2.4, "r²SCAN": 2.39}, "−3/−4": {"HSE06": 3.25, "HISS": 3.73, "TASK": 2.94, "r²SCAN": 2.89}}, "passivated": {"0/−1": {"HSE06": 1.41, "HISS": 1.87, "TASK": 1.01, "r²SCAN": 1.01}, "−1/−2": {"HSE06": 2.2, "HISS": 2.65, "TASK": 1.83, "r²SCAN": 1.84}}}, "agreement_of_the_functionals": {"all_give_the_reaction_with_the_elements_one_sign": true}, "bare_at_mid-gap_in_HSE06": [{"charge": "+1", "net_spin_moment_mu_B": 1, "atoms": [{"atom": "C132", "bonds_angstrom": {"C130": 1.569, "Si147": 1.916, "Si149": 1.928, "Si117": 1.947}, "bond_angles_degrees": [100.8, 101.8, 105.9, 107.1, 119.4, 120.5], "iao_charge": -0.75, "iao_charge_in_the_clean_stack": -1.06}, {"atom": "C130", "bonds_angstrom": {"C132": 1.569, "C128": 1.577, "C161": 1.59}, "bond_angles_degrees": [117.6, 119.3, 119.8], "iao_charge": -0.04, "iao_charge_in_the_clean_stack": -1.06}, {"atom": "C128", "bonds_angstrom": {"C130": 1.577, "Si141": 1.919, "Si140": 1.932, "Si113": 1.952}, "bond_angles_degrees": [102.1, 102.4, 105.0, 105.6, 119.6, 120.5], "iao_charge": -0.75, "iao_charge_in_the_clean_stack": -1.06}, {"atom": "C161", "bonds_angstrom": {"C130": 1.59, "Si173": 1.899, "Si174": 1.923, "Si177": 1.935}, "bond_angles_degrees": [102.9, 103.1, 107.0, 110.3, 116.5, 116.7], "iao_charge": -0.79, "iao_charge_in_the_clean_stack": -1.08}, {"atom": "Si115", "bonds_angstrom": {"C103": 1.863, "C98": 1.864, "C101": 1.874}, "bond_angles_degrees": [109.2, 109.4, 112.2], "iao_charge": 0.84, "iao_charge_in_the_clean_stack": 1.05}, {"atom": "Si143", "bonds_angstrom": {"C129": 1.844, "C158": 1.853, "C127": 1.867}, "bond_angles_degrees": [106.8, 111.2, 113.5], "iao_charge": 0.9, "iao_charge_in_the_clean_stack": 1.07}, {"atom": "Si148", "bonds_angstrom": {"C134": 1.853, "C163": 1.868, "C135": 1.871}, "bond_angles_degrees": [107.0, 110.8, 113.7], "iao_charge": 0.89, "iao_charge_in_the_clean_stack": 1.07}], "distances_across_the_defect_angstrom": {"C132–C130": 1.57, "C130–C128": 1.58, "C130–C161": 1.59, "C132–C128": 2.69, "C132–C161": 2.73, "C128–C161": 2.73}, "new_bonds_angstrom": {"C128–C130": 1.58, "C130–C132": 1.57, "C130–C161": 1.59}, "broken_bonds_angstrom": {"Si115–C130": 3.6, "C130–Si143": 3.56, "C130–Si148": 3.54}, "largest_move_of_a_host_atom_angstrom": {"within 5 Å": 2.39, "beyond": 0.16}, "hirshfeld_spins": {"C130": 0.48}, "hyperfine_couplings_MHz": [{"atom": "C130", "isotope": "C-13", "isotropic": 123.2, "principal_values": [59.0, 59.1, 251.6]}, {"atom": "Si174", "isotope": "Si-29", "isotropic": -94.2, "principal_values": [-102.7, -90.1, -89.7]}, {"atom": "Si147", "isotope": "Si-29", "isotropic": -78.7, "principal_values": [-87.8, -74.9, -73.4]}, {"atom": "C161", "isotope": "C-13", "isotropic": -22.3, "principal_values": [-25.5, -23.8, -17.6]}], "localised_orbitals": [{"eV": 0.85, "spin": "up", "filling": 1.0, "share_on_the_near_atoms": 0.78, "largest_shares": {"C130": 0.35, "C132": 0.07, "C128": 0.07, "C161": 0.06}}, {"eV": 2.51, "spin": "down", "filling": 0.0, "share_on_the_near_atoms": 0.56, "largest_shares": {"Si115": 0.21, "Si148": 0.09, "Si143": 0.08, "C130": 0.06}}, {"eV": 2.56, "spin": "up", "filling": 0.0, "share_on_the_near_atoms": 0.53, "largest_shares": {"Si115": 0.22, "Si143": 0.12, "Si148": 0.11, "C101": 0.04}}, {"eV": 2.68, "spin": "up", "filling": 0.0, "share_on_the_near_atoms": 0.51, "largest_shares": {"Si148": 0.2, "Si143": 0.2, "Si115": 0.06, "C127": 0.05}}], "included_correction_for_periodic_images_eV": 0.08}], "passivated_in_HSE06": [{"charge": "0", "net_spin_moment_mu_B": 0, "atoms": [{"atom": "N283", "bonds_angstrom": {"Si149": 1.771, "Si147": 1.773, "Si117": 1.775}, "bond_angles_degrees": [114.6, 115.7, 116.5], "iao_charge": -1.05}, {"atom": "N284", "bonds_angstrom": {"Si143": 1.766, "Si148": 1.766, "Si115": 1.766}, "bond_angles_degrees": [114.8, 114.9, 115.3], "iao_charge": -1.05}, {"atom": "C128", "bonds_angstrom": {"Si140": 1.839, "Si141": 1.84, "Si113": 1.851}, "bond_angles_degrees": [114.6, 115.2, 116.2], "iao_charge": -0.83, "iao_charge_in_the_clean_stack": -1.06}, {"atom": "C161", "bonds_angstrom": {"Si173": 1.839, "Si177": 1.848, "Si174": 1.851}, "bond_angles_degrees": [115.0, 117.2, 122.4], "iao_charge": -0.84, "iao_charge_in_the_clean_stack": -1.08}], "distances_across_the_defect_angstrom": {"C128–C161": 3.62}, "new_bonds_angstrom": {"Si115–N284": 1.77, "Si117–N283": 1.78, "Si143–N284": 1.77, "Si147–N283": 1.77, "Si148–N284": 1.77, "Si149–N283": 1.77}, "largest_move_of_a_host_atom_angstrom": {"within 5 Å": 0.35, "beyond": 0.08}, "hirshfeld_spins": {"C161": -0.63, "C128": 0.58}, "localised_orbitals": [{"eV": 2.04, "spin": "up", "filling": 0.0, "share_on_the_near_atoms": 0.65, "largest_shares": {"C161": 0.59}}, {"eV": 2.16, "spin": "down", "filling": 0.0, "share_on_the_near_atoms": 0.62, "largest_shares": {"C128": 0.55}}], "included_correction_for_periodic_images_eV": 0.0}, {"charge": "−1", "net_spin_moment_mu_B": 1, "atoms": [{"atom": "N283", "bonds_angstrom": {"Si117": 1.757, "Si149": 1.768, "Si147": 1.772}, "bond_angles_degrees": [115.3, 115.7, 117.7], "iao_charge": -1.04}, {"atom": "N284", "bonds_angstrom": {"Si115": 1.75, "Si148": 1.764, "Si143": 1.765}, "bond_angles_degrees": [114.5, 115.9, 116.5], "iao_charge": -1.05}, {"atom": "C128", "bonds_angstrom": {"Si140": 1.836, "Si141": 1.836, "Si113": 1.839}, "bond_angles_degrees": [115.2, 115.5, 115.9], "iao_charge": -0.84, "iao_charge_in_the_clean_stack": -1.06}, {"atom": "C161", "bonds_angstrom": {"Si173": 1.776, "Si177": 1.783, "Si174": 1.786}, "bond_angles_degrees": [113.0, 115.0, 120.2], "iao_charge": -1.21, "iao_charge_in_the_clean_stack": -1.08}], "distances_across_the_defect_angstrom": {"C128–C161": 3.52}, "new_bonds_angstrom": {"Si115–N284": 1.75, "Si117–N283": 1.76, "Si143–N284": 1.76, "Si147–N283": 1.77, "Si148–N284": 1.76, "Si149–N283": 1.77}, "largest_move_of_a_host_atom_angstrom": {"within 5 Å": 0.24, "beyond": 0.1}, "hirshfeld_spins": {"C128": 0.57}, "hyperfine_couplings_MHz": [{"atom": "C128", "isotope": "C-13", "isotropic": 107.1, "principal_values": [44.3, 44.4, 232.7]}, {"atom": "Si113", "isotope": "Si-29", "isotropic": 32.6, "principal_values": [29.9, 32.6, 35.4]}, {"atom": "Si140", "isotope": "Si-29", "isotropic": 32.9, "principal_values": [31.7, 32.3, 34.5]}, {"atom": "Si141", "isotope": "Si-29", "isotropic": 32.5, "principal_values": [31.5, 31.8, 34.1]}], "localised_orbitals": [{"eV": -0.01, "spin": "up", "filling": 1.0, "share_on_the_near_atoms": 0.36, "largest_shares": {"C128": 0.18, "C160": 0.05, "C123": 0.04, "N283": 0.03}}, {"eV": 0.89, "spin": "up", "filling": 1.0, "share_on_the_near_atoms": 0.71, "largest_shares": {"C161": 0.6}}, {"eV": 0.96, "spin": "down", "filling": 1.0, "share_on_the_near_atoms": 0.71, "largest_shares": {"C161": 0.57}}, {"eV": 2.63, "spin": "down", "filling": 0.0, "share_on_the_near_atoms": 0.61, "largest_shares": {"C128": 0.52}}], "included_correction_for_periodic_images_eV": 0.06, "near_atoms_angstrom": {"N283": [-0.17, 1.8, -0.25], "N284": [0.82, -1.61, -0.3], "Si149": [1.44, 2.04, 0.46], "Si117": [-0.21, 1.57, -1.99], "Si148": [2.32, -0.98, 0.4], "Si115": [0.66, -1.44, -2.03], "C128": [-2.56, -0.73, -0.22], "C161": [-0.63, -0.17, 2.66], "C135": [2.7, 0.78, -0.18], "Si147": [-1.47, 2.75, 0.5], "Si143": [0.27, -3.13, 0.4], "Si113": [-2.35, -0.68, -2.05], "Si177": [1.06, 0.27, 3.0], "Si173": [-0.97, -1.89, 2.96], "C104": [1.48, 2.04, -2.67], "Si140": [-2.76, -2.41, 0.51], "C103": [2.33, -0.92, -2.73], "Si141": [-3.64, 0.57, 0.48], "Si174": [-1.96, 0.95, 3.09], "C158": [0.29, -3.14, 2.28], "C131": [-3.17, 2.28, -0.17], "C102": [-1.49, 2.78, -2.67], "C98": [0.2, -3.13, -2.72], "C134": [3.65, -2.12, -0.29], "C126": [1.94, 3.76, -0.14], "C125": [-1.08, 4.51, -0.1], "C129": [1.46, -4.41, -0.28]}}, {"charge": "−2", "net_spin_moment_mu_B": 0, "atoms": [{"atom": "N283", "bonds_angstrom": {"Si117": 1.755, "Si149": 1.761, "Si147": 1.77}, "bond_angles_degrees": [115.9, 116.3, 117.6], "iao_charge": -1.04}, {"atom": "N284", "bonds_angstrom": {"Si115": 1.749, "Si148": 1.759, "Si143": 1.762}, "bond_angles_degrees": [115.1, 116.4, 116.5], "iao_charge": -1.05}, {"atom": "C128", "bonds_angstrom": {"Si113": 1.77, "Si141": 1.781, "Si140": 1.781}, "bond_angles_degrees": [113.7, 114.0, 114.5], "iao_charge": -1.21, "iao_charge_in_the_clean_stack": -1.06}, {"atom": "C161", "bonds_angstrom": {"Si177": 1.766, "Si173": 1.771, "Si174": 1.778}, "bond_angles_degrees": [114.3, 114.9, 121.7], "iao_charge": -1.22, "iao_charge_in_the_clean_stack": -1.08}], "distances_across_the_defect_angstrom": {"C128–C161": 3.53}, "new_bonds_angstrom": {"Si115–N284": 1.75, "Si117–N283": 1.76, "Si143–N284": 1.76, "Si147–N283": 1.77, "Si148–N284": 1.76, "Si149–N283": 1.76}, "largest_move_of_a_host_atom_angstrom": {"within 5 Å": 0.27, "beyond": 0.11}, "localised_orbitals": [{"eV": 1.28, "spin": "both", "filling": 1.0, "share_on_the_near_atoms": 0.69, "largest_shares": {"C161": 0.47, "C128": 0.1}}, {"eV": 1.92, "spin": "both", "filling": 1.0, "share_on_the_near_atoms": 0.66, "largest_shares": {"C128": 0.45, "C161": 0.14}}], "included_correction_for_periodic_images_eV": 0.31}], "higher_forms_with_the_passivant": {"charge 0": {"r²SCAN": [{"eV_higher": 0.7, "net_spin_moment_mu_B": 0, "new_bonds_angstrom": {"Si115–N284": 1.76, "Si117–N283": 1.77, "Si143–N284": 1.77, "Si147–N283": 1.78, "Si148–N284": 1.77, "Si149–N283": 1.77}}]}}, "charges_tried_and_not_held_with_the_passivant": {"HSE06": {"+1": "a hole lay in the stack's own filled states, wholly or in part"}, "r²SCAN": {"+2": "a hole lay in the stack's own filled states, wholly or in part", "−4": "an electron lay in the stack's own empty states, wholly or in part"}}, "run_times": ["r²SCAN relaxation in our DFT code, 34 runs (281 to 282 atoms): 48 to 524 s each on 16 vCPUs (AMD EPYC, Intel Xeon).", "search of the defect's forms with the learned potential PET-MAD, 4 runs (281 atoms): 379 to 938 s each on 16 vCPUs (AMD EPYC, Intel Xeon).", "r²SCAN single point with a search for lower states in our DFT code, 8 runs (281 to 282 atoms): 85 to 473 s each on 16 vCPUs (AMD EPYC).", "r²SCAN rough single points on the proposed forms in our DFT code, 7 runs (281 atoms): 32 to 122 s each on 16 vCPUs (AMD EPYC, AMD EPYC 9755, Intel Xeon 6975P-C).", "relaxations with a learned potential, and not DFT, 20 runs (281 atoms): 7 to 13 s each on one shared H100.", "HSE06 relaxation in our DFT code, 11 runs (281 to 282 atoms): 221 to 579 s each on 16 vCPUs (AMD EPYC).", "HSE06 single point with a search for lower states in our DFT code, 7 runs (281 to 282 atoms): 29 to 129 s each on one H200.", "HSE06 relaxation in our DFT code, 5 runs (281 atoms): 14 to 38 s each on one H100.", "HSE06 single point with a search for lower states in our DFT code, 4 runs (281 atoms): 32 to 45 s each on one H100.", "HISS single point with a search for lower states in our DFT code, 6 runs (281 to 282 atoms): 47 to 110 s each on one H200.", "HISS single point with a search for lower states in our DFT code, 5 runs (281 atoms): 51 to 98 s each on one H100.", "TASK single point with a search for lower states in our DFT code, 8 runs (281 to 282 atoms): 84 to 530 s each on 16 vCPUs (AMD EPYC).", "r²SCAN relaxation in our DFT code, 18 runs (281 atoms): 11 to 21 s each on one H100.", "r²SCAN single point with a search for lower states in our DFT code, 4 runs (281 atoms): 11 to 29 s each on one H100.", "TASK single point with a search for lower states in our DFT code, 3 runs (281 atoms): 12 to 27 s each on one H100."]}